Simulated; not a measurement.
{"formula": "Na3BiO4", "space_group": "P2/c", "property": "spin–orbit splittings at the band edges", "method": {"name": "r²SCAN with spin–orbit coupling", "program": "dft", "known_error": "In our tests on 11 semiconductors with no atom heavier than tellurium, r²SCAN's split-off energies were typically 5% under the measured ones (in Carrier and Wei, arXiv:cond-mat/0403409), while its gaps are usually too narrow, and its spin splittings have had only one test against measurement (Sakano et al., arXiv:1205.3005)."}, "notes": ["The bands, and so the gap, were made self-consistent with spin–orbit coupling, with no atom moved.", "The crystal has an inversion, which with time reversal keeps every level twofold, so no band's spins are split.", "Coordinates of k are in the reciprocal axes of the conventional cell.", "The remaining notes are on the crystal's structure and ground state.", "The gap in r²SCAN is typically 20 to 30% too narrow, by our tests."], "caution": "The crystal's structure or ground state is in some doubt; see the notes after the results.", "structure": {"cell": {"a": 5.839, "b": 6.676, "c": 5.652, "beta": 109.81}, "sites": [["Na", "2e", 0, 0.1023, 0.25], ["Na", "2e", 0, 0.6292, 0.25], ["Na", "2f", 0.5, 0.8816, 0.25], ["Bi", "2f", 0.5, 0.363, 0.25], ["O", "4g", 0.2646, 0.1538, 0.0315], ["O", "4g", 0.2913, 0.3989, 0.5012]], "relaxed_in": "r²SCAN", "starting_structure": "a measured one from the Crystallography Open Database"}, "values": {"r²SCAN_gap_without_the_coupling_eV": 1.66, "r²SCAN_gap_with_the_coupling_eV": 1.68, "valence_top_at": "zone-boundary point k = (0, 0.5, 0)", "conduction_bottom_at": "Γ", "valence_spin_splitting_meV": 0, "valence_spin_splitting_coefficient_α_eV_Å": 0, "conduction_spin_splitting_meV": 0, "conduction_spin_splitting_coefficient_α_eV_Å": 0}, "measured": ["Measured: band gap 2.61 eV (monoclinic, powder)."], "ground_state": {"method": "r²SCAN", "program": "dft", "energy_above_hull_meV_per_atom": 0, "magnetic_order": "none"}, "notes_on_the_results": {"notes": ["Without the coupling, neither edge is a threefold level that lies clear of the other bands, so no split-off energy is given.", "The remaining notes are on the crystal's structure and ground state.", "Learned potentials relaxed some other structures of this formula and put them higher, and DFT didn't calculate them, so one may still be lower."]}, "run_times": {"this_property": ["r²SCAN+SOC single point with band energies (16 atoms, 48 k-points, with a search for the band edges over many further k-points): 19 s on 16 vCPUs (AMD EPYC)."]}}